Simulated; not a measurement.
{"formula": "CsTeSe3", "space_group": "P2_1/c", "property": "point defect", "of": {"defect": "As on Se's site", "site": ["Se", "4e", 0.4528, 0.1982, 0.5798]}, "method": {"name": "HSE06 supercell at one k-point, with the atoms held where r²SCAN+rVV10 left them after a search in PBEsol, and corrected for its size", "program": "VASP 6.6.1, with our DFT code for the band gap and the permittivities, and pydefect 0.10.1 for the correction", "known_error": "Only two deep acceptors' levels were checked, which were 0.06 and 0.13 eV deeper than measured; it binds localised holes less deeply than our study in r²SCAN, by up to 2 eV in the widest gaps."}, "notes": ["Only the nearest neighbours are listed, so longer bonds may be left out.", "The remaining notes are on the crystal's structure and ground state.", "Without spin–orbit coupling, a narrow gap in r²SCAN+rVV10 of a compound of Sb, Te, Hg or Tl can be too wide as well as too narrow."], "caution": "Some of these results are doubtful; see the notes after them.", "values": {"host_band_gap_eV": 1.3, "stable_charges": [1, 0, -1], "further_charges_may_be_stable": true, "transition_levels": [{"charges": "+1/0", "above_valence_band_eV": 0.17, "below_conduction_band_eV": 1.14}, {"charges": "0/-1", "above_valence_band_eV": 0.41, "below_conduction_band_eV": 0.9}]}, "structure": {"cell": {"a": 7.44, "b": 6.756, "c": 13.426, "beta": 95.66}, "sites": [["Cs", "4e", 0.1384, 0.1104, 0.3568], ["Te", "4e", 0.3762, 0.5663, 0.6246], ["Se", "4e", 0.1151, 0.5975, 0.4678], ["Se", "4e", 0.3469, 0.0059, 0.7095], ["Se", "4e", 0.4528, 0.1982, 0.5798]], "relaxed_in": "r²SCAN+rVV10", "starting_structure": "a calculated one from the Materials Project"}, "ground_state": {"method": "r²SCAN+rVV10", "program": "our DFT code", "energy_above_hull_meV_per_atom": 0, "magnetic_order": "none"}, "notes_on_the_results": {"notes": ["Charges from +1 to −1 were calculated, in a supercell of 60 atoms whose images lie 10.1 Å apart. There, at one mean-value k-point, away from Γ, VASP relaxed twelve defect structures with PBEsol, and then, with r²SCAN+rVV10, the best at each charge that the defect held. A relaxation stops, often at its first step in the second functional, once it is predicted to gain under 4 meV more in the first or 8 meV in the second, and that gain is counted. One that runs out of steps may have up to 50 meV left. The size correction (after Kumagai and Oba) uses a static permittivity of 8 to 23 by axis. Of three sites it is on the one that is lowest at a charge of −1, by 0.08 and 0.25 eV in PBEsol. Its other charges were started only there, and on another site its levels may differ.", "VASP then ran HSE06 on four of the defect's structures and on the perfect cell, with the atoms held. Those are the states that were stable in r²SCAN or might become so, and the hybrid hasn't tested any other charge. The valence-band top is the perfect cell's highest level, moved by r²SCAN's step from its k-point to the true top, and the gap of 1.3 eV is HSE06's by our DFT code. These values leave out spin–orbit coupling, which narrows the ground state's gap by 0.02 eV.", "As the Fermi level rises through the gap, the defect's charge goes from +1 to 0, then −1. (+1/0) lies 0.17 eV above the valence-band top and 1.14 eV below the conduction-band bottom. (0/−1) lies 0.41 eV above the valence-band top and 0.90 eV below the conduction-band bottom.", "Counting from the valence-band top, the study from r²SCAN+rVV10's energies, in the same gap, has (0/−1) at 0.28 eV. That study's energy at a charge of 0 isn't plain r²SCAN's, whose self-interaction tends to spread a carrier. The trapped hole's energy is taken from its orbital, as calculated in the same structure without that carrier.", "At a charge of −1, it has 1 Se at 2.43 Å and 1 Te at 2.62 Å, where Se had 1 Se at 2.37 Å and 1 Te at 2.63 Å, and lies 0.3 Å off the site. At a charge of 0, with one unpaired electron and 58% of the atoms' spin on one As, it has 1 Se at 2.36 Å and 1 Te at 2.61 Å, where Se had 1 Se at 2.37 Å and 1 Te at 2.63 Å. At a charge of +1, it has 2 Se at 2.34 to 2.65 Å and 1 Te at 2.64 Å, where Se had 1 Se at 2.37 Å and 1 Te at 2.63 Å, and lies 0.4 Å off the site, and one Se atom has moved 1.0 Å towards the defect's site.", "No starting structure put a second hole into the first one's distortion, so a state with two may lie lower than any here, which would deepen its level or add one.", "The charge 0 is stable by only 0.12 eV, which is within this method's error, so it may not be stable at all."]}, "run_times": {"this_property": ["Our DFT code, r²SCAN single point (20 atoms, 18 k-points): 13 s on 4 vCPUs (Intel Xeon 6975P-C).", "Our DFT code, r²SCAN single point (20 atoms, 60 k-points): 12 s on 16 vCPUs (AMD EPYC).", "Our DFT code, r²SCAN single point with band energies, 4 runs (20 atoms): from 16 s (18 k-points, bands at 10 k-points) to 97 s (18 k-points, bands at 26 k-points) on 4 vCPUs, summing to 4.0 min.", "Our DFT code, HSE06 single point with band energies (20 atoms, 24 k-points, bands at 3 k-points): 6.1 min on 32 vCPUs (Intel Xeon).", "Our DFT code, r²SCAN DFPT Γ-point phonons, permittivity and Born charges with their ground state (20 atoms, 36 k-points, further k-points of its own for the field's response): 4.0 min on 16 vCPUs (AMD EPYC).", "pydefect, finite-size charge corrections, 22 runs: 2 to 8 s each on 4 vCPUs (AMD EPYC), summing to 70 s.", "Its runs, timed or not, include those on the perfect crystal, and the semilocal search for the defect's structures."]}}